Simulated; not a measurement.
{"formula": "Sr4(CN2)N2", "space_group": "Pnma", "property": "relaxed structure and formation energy", "method": {"name": "r²SCAN", "program": "dft", "known_error": "On compounds other than oxides and halides in our tests, it missed measured formation enthalpies by 0.06 eV per atom and volumes by 1.6% on average. Its competing phases and elements may have used one too. Put on one zero, their energies agreed within 0.13 meV per atom in nine of ten, but about one magnetic run in fifty ended in another state."}, "notes": ["A learned potential took the relaxation's first steps, and DFT finished it. No distortion of lower symmetry was looked for, except any that an order of spins or orbitals brings, so the crystal may be unstable against one.", "The hull is built from a list of measured and predicted phases of these elements, in the same method. Most of those were relaxed by a learned potential and then loosely by DFT, which in a few left the potential's cell as it was.", "A label such as Sr1 counts that element's sites, in the structure's order.", "Our list of phases has no other structure of this formula, so none was compared.", "The gap in r²SCAN is typically 20 to 30% too narrow, by our tests."], "structure": {"cell": {"a": 12.27, "b": 3.815, "c": 14.417}, "sites": [["Sr", "4c", 0.0946, 0.25, 0.185], ["Sr", "4c", 0.1591, 0.25, 0.7607], ["Sr", "4c", 0.3752, 0.25, 0.4674], ["Sr", "4c", 0.3866, 0.25, 0.9028], ["C", "4c", 0.3515, 0.25, 0.097], ["N", "4c", 0.013, 0.25, 0.8795], ["N", "4c", 0.2204, 0.25, 0.3302], ["N", "4c", 0.2598, 0.25, 0.0622], ["N", "4c", 0.4448, 0.25, 0.1298]], "relaxed_in": "r²SCAN", "before_relaxation": {"source": "a measured one from the Crystallography Open Database", "space_group": "Pnma", "cell": {"a": 12.293, "b": 3.826, "c": 14.329}, "sites": [["Sr", "4c", 0.0927, 0.25, 0.1863], ["Sr", "4c", 0.161, 0.25, 0.76], ["Sr", "4c", 0.375, 0.25, 0.468], ["Sr", "4c", 0.3882, 0.25, 0.9037], ["C", "4c", 0.3508, 0.25, 0.0969], ["N", "4c", 0.0136, 0.25, 0.8793], ["N", "4c", 0.2197, 0.25, 0.3308], ["N", "4c", 0.258, 0.25, 0.064], ["N", "4c", 0.4453, 0.25, 0.1272]]}}, "values": {"formation_energy_eV_per_atom": -0.842, "energy_above_hull_meV_per_atom": 0, "cohesive_energy_eV_per_atom": 4.61, "band_gap_eV": 1.53, "gap_is_direct": false, "least_direct_gap_eV": 1.66, "density_g_per_cm3": 4.12, "volume_Å3_per_atom": 18.75, "magnetic_order": "none", "dimensions_of_bonding": 3, "is_polar": false, "nearest_neighbours_Å": {"C–N": 1.23, "Sr–N": 2.48}, "neighbours": {"Sr1": "5 N (4 at 2.50 to 2.69 and 1 at 3.24 Å)", "Sr2": "5 N (1 at 2.48, 2 at 2.61 and 2 at 2.97 Å) and 2 C at 3.04 Å", "Sr3": "6 N at 2.67 to 2.87 Å [SrN₆ octahedron, angles 83 to 94°]", "Sr4": "5 N (2 at 2.54, 1 at 2.78 and 2 at 2.85 Å) and 1 C at 2.83 Å [1 more N at 3.35 Å]", "C": "2 N at 1.23 and 1.24 Å (178° apart) and 3 Sr (1 at 2.83 and 2 at 3.04 Å)", "N1 and N2": "6 Sr at 2.48 to 2.78 Å", "N3": "1 C at 1.23 Å and 4 Sr (1 at 2.69, 1 at 2.78 and 2 at 2.87 Å)", "N4": "1 C at 1.24 Å and 5 Sr (2 at 2.85, 2 at 2.97 and 1 at 3.24 Å)"}, "shortest_distances_of_other_pairs_Å": {"Sr–Sr": 3.46}, "lowest_mixture_of_other_formulas": [{"formula": "Sr11(CN2)2N6", "space_group": "P4_2/mnm", "share_of_atoms": 0.852, "formation_energy_eV_per_atom": -0.807, "structure_is_from": "the Materials Project"}, {"formula": "SrCN2", "space_group": "Pnma", "share_of_atoms": 0.148, "formation_energy_eV_per_atom": -0.982, "structure_is_from": "the Materials Project"}], "energy_above_that_mixture_meV_per_atom": -9}, "measured": ["Measured at 150 K: a = 12.293 Å, b = 3.826 Å and c = 14.329 Å (Gál et al., Acta Crystallographica E, 2005; COD 2206862). The relaxed volume is 0.1% larger. In the measured cell, the relaxed fractional coordinates put every atom within 0.04 Å of its measured place.", "Measured: volume 18.72 Å³/atom (150 K, diffraction)."], "notes_on_the_results": {"notes": ["Through its 5 to 6 N, each Sr shares edges with 7 to 11 Sr, and corners with 4 to 8 Sr (Sr–N–Sr 92 to 177°). That count leaves out C.", "The formation energy is relative to fcc Sr (ferromagnetic in r²SCAN, unlike the real metal; the moments lower that metal by about 8 meV per Sr atom), graphite and N₂ molecules.", "The relaxed crystal is itself among the listed phases, one from the Materials Project, and the Materials Project or the COD lists a sample in its space group.", "No moments survive from a start with parallel spins.", "The band gap is indirect, from the zone-boundary point k = (0, 0.5, 0.5) to Γ. The least direct gap lies at Γ. Here k is in the reciprocal axes of the conventional cell."]}, "run_times": {"relaxation_and_ground_state": ["The learned potential PET-MAD, first guess at the structure, which DFT may not use (36 atoms): 16 s on 4 vCPUs (AMD EPYC).", "r²SCAN single point, 2 runs (36 atoms): 32 s (56 k-points) and 36 s (12 k-points, spin-polarised) on 4 vCPUs.", "r²SCAN relaxation (36 atoms, 12 k-points, 7 steps): 47 s on 4 vCPUs (Intel Xeon 6975P-C).", "r²SCAN single point with band energies, 2 runs (36 atoms, 12 k-points): 27 s (bands at 19 k-points) and 43 s (bands at 65 k-points) on 4 vCPUs (AMD EPYC).", "Together these used 13 vCPU-minutes."]}}